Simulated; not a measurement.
{"formula": "Li2Pd3B", "space_group": "P4_332", "property": "sound speeds, the Debye temperature, and rough estimates of the thermal conductivity", "method": {"name": "Christoffel's equation for sound, starting from the crystal as relaxed in vdW-DF-cx", "program": "VASP 6.6.1", "run_in": "vdW-DF-cx", "by_quantity": ["Debye temperature, longitudinal speed of sound, transverse speed of sound: vdW-DF-cx, from the elastic constants"], "in_general": "The elastic constants, from strained cells in the ground state's own method, give the speeds and the Debye temperature. Cahill's model gives the conductivity of a glass, and Slack's formula a rough one for the crystal, with no scattering calculated and the anharmonicity guessed from Poisson's ratio. In our test on 51 measured crystals, with r²SCAN's elastic constants, Slack's was typically off by a factor of 2.6, either way. The ground state's own program gives the stresses. Our own scripts fit the elastic constants to them, and apply the published formulas."}, "caution": "Some of these results are doubtful; see the notes after them.", "structure": {"cell": {"a": 6.76}, "sites": [["Li", "8c", 0.4452, 0.4452, 0.4452], ["Pd", "12d", 0.125, 0.6946, 0.5554], ["B", "4a", 0.125, 0.125, 0.125]], "relaxed_in": "vdW-DF-cx", "starting_structure": "a measured one from the Crystallography Open Database"}, "values": {"longitudinal_sound_speed_of_a_polycrystal_in_km/s": 4.82, "shear_sound_speed_of_a_polycrystal_in_km/s": 2.13, "Debye_mean_of_the_sound_speeds_in_km/s": 2.37, "highest_sound_speed_in_any_direction_in_km/s": 5.13, "lowest_sound_speed_in_any_direction_in_km/s": 1.56, "acoustic_impedance_of_a_polycrystal_in_MRayl": 35.7, "Debye_temperature_from_the_elastic_constants_in_K": 301, "least_lattice_thermal_conductivity_at_300_K_by_Cahill's_model_in_W/(m_K)": 0.83, "lattice_thermal_conductivity_at_300_K_by_Slack's_formula_in_W/(m_K)": null}, "notes_on_the_results": {"notes": ["Sound, from the elastic constants by VASP's vdW-DF-cx: in a polycrystal 4.82 km/s lengthwise and 2.13 in shear, from a bulk modulus of 128 GPa, a shear modulus of 33.4 GPa and a density of 7.40 g/cm³. Its acoustic impedance is 35.7 MRayl.", "The three waves' speeds in km/s are 4.53, 2.61 and 2.61 along a. Over all directions they range from 1.56 to 5.13.", "Debye temperature: 301 K, from a mean speed of 2.37 km/s, which is over the single crystal's directions and weights the slowest waves most.", "Cahill's model gives 0.83 W/(m K) at 300 K for the conductivity that its lattice would have as a glass, which is roughly the least that it could have.", "In vdW-DF-cx it is a metal, whose electrons carry and scatter heat, so Slack's estimate is left out.", "A strain moves atoms by up to 0.11 Å, so a constant may depend on the strain's size."]}, "run_times": {"this_calculation": ["The learned potential PET-OMat, finite-difference Hessian to precondition DFT's relaxation, 3 runs (24 atoms): 9 to 10 s each on 4 vCPUs, summing to 29 s.", "VASP, vdW-DF-cx relaxation in a fixed cell for the elastic constants, 3 runs (24 atoms, 9×9×9 k-mesh): from 5.7 min (2 steps) to 1.8 h (17 steps) on 32 vCPUs (AMD EPYC), summing to 2.9 h.", "VASP, vdW-DF-cx single point for the elastic constants (24 atoms, 9×9×9 k-mesh): 3.7 min on 32 vCPUs (AMD EPYC).", "Together these used 95 vCPU-hours."]}}